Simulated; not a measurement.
{"series": "added HX (3.1 per nm², or 1/4 for each (1×1) cell of the unreconstructed face), on 4H-SiC(0001), with one H on each top Si atom", "what_changes": "the halogen X", "about": "These values are gathered from the members' own records, and the series may have further members that aren't given here. A pair of members is compared in the methods that have both. The methods disagree on it if two put it in opposite orders, each by more than any stated margin, and it's otherwise too close to tell if one is within that margin. Signs are counted likewise. A percentage is null where the mean size is within the margin. Agreement between methods doesn't show that they're right.", "quantities": [{"quantity": "the mean energy of HX(g) → HX(surface, split or whole), in eV", "methods_and_checks": ["r²SCAN+rVV10, on the lowest structures that a search on learned potentials and DFT's relaxations found. A mean or a change counts from the starting surface. RPBE, rev-vdW-DF2 and HSE06 are single points on the r²SCAN+rVV10 structures and lattice, and of those only rev-vdW-DF2 has dispersion. The cell keeps the untreated lattice, so a modified layer can be strained. Energies have no zero-point, thermal or spin–orbit terms, and none is a barrier. Against measurements, r²SCAN+rVV10 overbound atoms on metals by a mean 12% of their bonds (28% for halogens), where RPBE erred by 5%, and its shifts of levels were off by 38%. Both missed our marks. No binding energy was checked on a semiconductor."], "members": [{"member": "F", "note": "Back bonds broken in the cell: 5. Added atoms that lie beneath a neighbour: 0. Atoms other than H, N, O, S and halogens that lie over 1.2 Å from the starting places that they best match: 1 C (up to 3.9 Å; 1 lifted by over 1.5 Å, and at most 3.9) and 1 Si (up to 2.4 Å). Still whole: 0 of the 3 HF. New bonds among the surface's own atoms: 2 Si–Si.", "r²SCAN+rVV10": -1.04, "RPBE": -0.68, "rev-vdW-DF2": -0.89, "HSE06": -0.84}, {"member": "Cl", "note": "Back bonds broken in the cell: 5. Added atoms that lie beneath a neighbour: 0. Atoms other than H, N, O, S and halogens that lie over 1.2 Å from the starting places that they best match: 1 C (up to 4.0 Å; 1 lifted by over 1.5 Å, and at most 3.9) and 1 Si (up to 2.4 Å). Still whole: 0 of the 3 HCl. New bonds among the surface's own atoms: 2 Si–Si.", "r²SCAN+rVV10": -0.64, "RPBE": -0.16, "rev-vdW-DF2": -0.56, "HSE06": -0.4}], "agreement": {"margin": 0.03, "all methods": {"on_each_member's_sign": {"agree": 2, "disagree": 0}, "on_each_pair's_order": {"agree": 1, "disagree": 0}}, "RPBE against r²SCAN+rVV10": {"on_each_member's_sign": {"agree": 2, "disagree": 0}, "on_each_pair's_order": {"agree": 1, "disagree": 0}, "mean_difference": 0.42, "mean_absolute_difference_as_percent_of_the_mean_size": 50.0, "mean_absolute_difference_in_changes_between_members_as_percent_of_their_mean_size": 30.0}, "rev-vdW-DF2 against r²SCAN+rVV10": {"on_each_member's_sign": {"agree": 2, "disagree": 0}, "on_each_pair's_order": {"agree": 1, "disagree": 0}, "mean_difference": 0.115, "mean_absolute_difference_as_percent_of_the_mean_size": 13.7, "mean_absolute_difference_in_changes_between_members_as_percent_of_their_mean_size": 17.5}, "HSE06 against r²SCAN+rVV10": {"on_each_member's_sign": {"agree": 2, "disagree": 0}, "on_each_pair's_order": {"agree": 1, "disagree": 0}, "mean_difference": 0.22, "mean_absolute_difference_as_percent_of_the_mean_size": 26.2, "mean_absolute_difference_in_changes_between_members_as_percent_of_their_mean_size": 10.0}}}, {"quantity": "the rise of the vacuum level over the slab's inside, in eV", "methods_and_checks": ["r²SCAN+rVV10, on the lowest structures that a search on learned potentials and DFT's relaxations found. A mean or a change counts from the starting surface. RPBE, rev-vdW-DF2 and HSE06 are single points on the r²SCAN+rVV10 structures and lattice, and of those only rev-vdW-DF2 has dispersion. The cell keeps the untreated lattice, so a modified layer can be strained. Energies have no zero-point, thermal or spin–orbit terms, and none is a barrier. Against measurements, r²SCAN+rVV10 overbound atoms on metals by a mean 12% of their bonds (28% for halogens), where RPBE erred by 5%, and its shifts of levels were off by 38%. Both missed our marks. No binding energy was checked on a semiconductor. A rebuilt layer's shift of levels depends on the structure that its search ended in, which all the methods share. In 76 such layers a second search moved it by a mean 22% (0.24 eV) in r²SCAN+rVV10, and by up to 2 eV, with a change of sign. It moved 78 plain overlayers' shifts by a mean 4%, and seven of those by 0.05 to 0.5 eV."], "members": [{"member": "F", "r²SCAN+rVV10": 0.11, "RPBE": 0.09, "rev-vdW-DF2": 0.1, "HSE06": 0.16}, {"member": "Cl", "r²SCAN+rVV10": 0.08, "RPBE": 0.07, "rev-vdW-DF2": 0.07, "HSE06": 0.13}], "agreement": {"margin": 0.03, "all methods": {"on_each_member's_sign": {"agree": 2, "disagree": 0}, "on_each_pair's_order": {"agree": 0, "disagree": 0, "too_close_to_tell": 1}}, "RPBE against r²SCAN+rVV10": {"on_each_member's_sign": {"agree": 2, "disagree": 0}, "on_each_pair's_order": {"agree": 0, "disagree": 0, "too_close_to_tell": 1}, "mean_difference": -0.015, "mean_absolute_difference_as_percent_of_the_mean_size": 15.8, "mean_absolute_difference_in_changes_between_members_as_percent_of_their_mean_size": null}, "rev-vdW-DF2 against r²SCAN+rVV10": {"on_each_member's_sign": {"agree": 2, "disagree": 0}, "on_each_pair's_order": {"agree": 0, "disagree": 0, "too_close_to_tell": 1}, "mean_difference": -0.01, "mean_absolute_difference_as_percent_of_the_mean_size": 10.5, "mean_absolute_difference_in_changes_between_members_as_percent_of_their_mean_size": null}, "HSE06 against r²SCAN+rVV10": {"on_each_member's_sign": {"agree": 2, "disagree": 0}, "on_each_pair's_order": {"agree": 0, "disagree": 0, "too_close_to_tell": 1}, "mean_difference": 0.05, "mean_absolute_difference_as_percent_of_the_mean_size": 52.6, "mean_absolute_difference_in_changes_between_members_as_percent_of_their_mean_size": null}}}, {"quantity": "the energy to take off SiX(g), in eV", "methods_and_checks": ["r²SCAN+rVV10. Each value is one local removal from the lowest structure that a search found, with ligands from within 5 Å. What stays behind was only relaxed, so a value is an upper bound, and can jump by several eV between members with the atom that was within reach and how well its hole heals. All the methods share those structures, so their agreement doesn't make such a jump a trend in etching. None has been checked against a measurement. RPBE, rev-vdW-DF2 and HSE06 are single points on the r²SCAN+rVV10 structures and lattice, and of those only rev-vdW-DF2 has dispersion. The cell keeps the untreated lattice, so a modified layer can be strained. Energies have no zero-point, thermal or spin–orbit terms, and none is a barrier."], "members": [{"member": "F", "note": "Bonds cut: 2 C–Si, 1 Si–Si, 1 Si–H and 1 Si–F. It had none of its 1 ligand, and took 1 from other atoms. With the rest in its lowest known form it would be 5.74 eV in r²SCAN+rVV10.", "r²SCAN+rVV10": 8.03, "RPBE": 6.69, "rev-vdW-DF2": 7.56, "HSE06": 7.74}, {"member": "Cl", "note": "Bonds cut: 2 C–Si, 1 Si–Si, 1 Si–H and 1 Si–Cl. It had none of its 1 ligand, and took 1 from other atoms. With the rest in its lowest known form it would be 5.52 eV in r²SCAN+rVV10.", "r²SCAN+rVV10": 7.86, "RPBE": 6.36, "rev-vdW-DF2": 7.48, "HSE06": 7.49}], "agreement": {"margin": 0.03, "all methods": {"on_each_member's_sign": {"agree": 2, "disagree": 0}, "on_each_pair's_order": {"agree": 1, "disagree": 0}}, "RPBE against r²SCAN+rVV10": {"on_each_member's_sign": {"agree": 2, "disagree": 0}, "on_each_pair's_order": {"agree": 1, "disagree": 0}, "mean_difference": -1.42, "mean_absolute_difference_as_percent_of_the_mean_size": 17.9, "mean_absolute_difference_in_changes_between_members_as_percent_of_their_mean_size": 94.1}, "rev-vdW-DF2 against r²SCAN+rVV10": {"on_each_member's_sign": {"agree": 2, "disagree": 0}, "on_each_pair's_order": {"agree": 1, "disagree": 0}, "mean_difference": -0.425, "mean_absolute_difference_as_percent_of_the_mean_size": 5.3, "mean_absolute_difference_in_changes_between_members_as_percent_of_their_mean_size": 52.9}, "HSE06 against r²SCAN+rVV10": {"on_each_member's_sign": {"agree": 2, "disagree": 0}, "on_each_pair's_order": {"agree": 1, "disagree": 0}, "mean_difference": -0.33, "mean_absolute_difference_as_percent_of_the_mean_size": 4.2, "mean_absolute_difference_in_changes_between_members_as_percent_of_their_mean_size": 47.1}}}]}